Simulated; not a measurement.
{"series": "Loss of NMe2 from MMe(NMe2)2 as a radical, in the gas", "what_changes": "the central atom, M", "about": "These values are gathered from the members' own records, and the series may have further members that aren't given here. A pair of members is compared in the methods that have both. The methods disagree on it if two put it in opposite orders, each by more than any stated margin, and it's otherwise too close to tell if one is within that margin. Signs are counted likewise. A percentage is null where the mean size is within the margin. Agreement between methods doesn't show that they're right.", "quantities": [{"quantity": "the reaction's enthalpy at 298 K, in kJ/mol", "methods_and_checks": ["Single points, in Gaussian bases, on PBE0-D3(BJ) structures, with shared vibrational and spin–orbit terms. CCSD(T) is in a triple-zeta basis, with MP2's correction to quadruple zeta. A member may never have been made. The check that follows covers only the members that are marked as within it. On 36 measured main-group bond enthalpies (nearly all to H, halogens or alkyls, and none of them to Ga or In), ωB97M-V is off by a mean of 10 kJ/mol (3.1%), and passes the marks that were set beforehand."], "members": [{"member": "BMe(NMe2)2", "ωB97M-V": 460.0, "PBE0-D3(BJ)": 434.9, "r²SCAN-D4": 414.8, "ωB97M(2)": 460.0, "CCSD(T)": 455.2}, {"member": "AlMe(NMe2)2", "ωB97M-V": 391.1, "PBE0-D3(BJ)": 359.5, "r²SCAN-D4": 349.9, "ωB97M(2)": 387.2, "CCSD(T)": 386.2}, {"member": "GaMe(NMe2)2", "ωB97M-V": 311.8, "PBE0-D3(BJ)": 297.1, "r²SCAN-D4": 284.0, "ωB97M(2)": 319.7, "CCSD(T)": 322.5}, {"member": "InMe(NMe2)2", "ωB97M-V": 243.9, "PBE0-D3(BJ)": 226.5, "r²SCAN-D4": 210.6, "ωB97M(2)": 249.0, "CCSD(T)": 248.2}], "agreement": {"margin": 4.0, "all methods": {"on_each_member's_sign": {"agree": 4, "disagree": 0}, "on_each_pair's_order": {"agree": 6, "disagree": 0}}, "PBE0-D3(BJ) against ωB97M-V": {"on_each_member's_sign": {"agree": 4, "disagree": 0}, "on_each_pair's_order": {"agree": 6, "disagree": 0}, "mean_difference": -22.2, "mean_absolute_difference_as_percent_of_the_mean_size": 6.3, "mean_absolute_difference_in_changes_between_members_as_percent_of_their_mean_size": 8.0}, "r²SCAN-D4 against ωB97M-V": {"on_each_member's_sign": {"agree": 4, "disagree": 0}, "on_each_pair's_order": {"agree": 6, "disagree": 0}, "mean_difference": -36.9, "mean_absolute_difference_as_percent_of_the_mean_size": 10.5, "mean_absolute_difference_in_changes_between_members_as_percent_of_their_mean_size": 8.3}, "ωB97M(2) against ωB97M-V": {"on_each_member's_sign": {"agree": 4, "disagree": 0}, "on_each_pair's_order": {"agree": 6, "disagree": 0}, "mean_difference": 2.27, "mean_absolute_difference_as_percent_of_the_mean_size": 1.2, "mean_absolute_difference_in_changes_between_members_as_percent_of_their_mean_size": 5.6}, "CCSD(T) against ωB97M-V": {"on_each_member's_sign": {"agree": 4, "disagree": 0}, "on_each_pair's_order": {"agree": 6, "disagree": 0}, "mean_difference": 1.32, "mean_absolute_difference_as_percent_of_the_mean_size": 1.8, "mean_absolute_difference_in_changes_between_members_as_percent_of_their_mean_size": 7.7}}}, {"quantity": "the length of the bond that breaks, in Å", "methods_and_checks": ["Relaxed in PBE0-D3(BJ), in the DFT code. On 33 measured gas-phase bond lengths, PBE0-D3(BJ) is off by a mean of 0.009 Å (0.5%), and passes the marks that were set beforehand."], "members": [{"member": "BMe(NMe2)2", "PBE0-D3(BJ)": 1.43}, {"member": "AlMe(NMe2)2", "PBE0-D3(BJ)": 1.782}, {"member": "GaMe(NMe2)2", "PBE0-D3(BJ)": 1.822}, {"member": "InMe(NMe2)2", "PBE0-D3(BJ)": 2.025}]}]}